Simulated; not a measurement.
{"material": "KTa₀.₂₅Sb₀.₇₅O₃/LaAl₀.₂₅Sc₀.₇₅O₃ on LaAl₀.₂₅Sc₀.₇₅O₃(001)", "family": "junctions of perovskite oxides", "design": {"substrate": "LaAl0.25Sc0.75O3", "face": "001", "first": "KTa0.25Sb0.75O3", "second": "LaAl0.25Sc0.75O3"}, "junction": "KTa₀.₂₅Sb₀.₇₅O₃/LaAl₀.₂₅Sc₀.₇₅O₃ on LaAl₀.₂₅Sc₀.₇₅O₃(001)", "structure": "perovskite", "substrate": "LaAl₀.₂₅Sc₀.₇₅O₃", "face": "(001)", "method": {"program": "dft", "version": "0.2.0 for most permittivities and relaxations of superlattices", "settings": "PAW at 520 eV. Each layer is relaxed in r²SCAN as a strained bulk crystal. Its band edges are those of a dielectric-dependent hybrid, which is PBE0 with its share of exact exchange set once to the inverse of the layer's electronic permittivity in r²SCAN. r²SCAN adds the shifts from a finer k-mesh and from spin–orbit coupling. The potentials at the atoms of an r²SCAN superlattice line up the two layers, whose middles are held while the interfaces relax, and the barriers are the mean of its two interfaces'."}, "check_against_measurements": {"summary": "The barrier for holes was compared with five measured junctions (Schafranek et al., 2011; Treske et al., 2015; Baniecki et al., 2017; Kim et al., 2019; Hoffmann et al., 2026), which are too few for a verdict. Two of the five are photoemission values that their authors think 0.3 and 0.4 eV too small, and two more junctions were left out since laboratories disagree. Its mean error was 0.58 eV in a value, more than the measured values' mean size of 0.34 eV, and 0.43 eV in a change between two junctions, which beats predicting no change (0.73 eV) only through one of the five. Two barriers calculated as 1.1 eV were measured as 0.16 and 0.30 eV, and one calculated as −0.54 eV as 0.15 eV. HSE06, which hadn't been chosen beforehand, did better on the same five, with 0.37 eV in a value and 0.16 eV in a change. The barrier for electrons did worse than predicting no change, with a mean error of 1.2 eV on six junctions, whose values were derived from valence offsets and gaps, or from tunnelling fits that their authors call underestimates (Kim et al., 2017 and 2019; Cho et al., 2021). Alloys and the gaps are unchecked.", "properties": {"barrier for holes": {"bar": "missed, with too few cases, an error in a change of 0.43 eV, against a bar of 0.35 and 0.73 for predicting no change, and an error in a value of 0.58 eV, against a bar of 0.17", "least_change_taken_as_resolved": "0.75 eV"}}, "failed": {"barrier for electrons": "an error in a change of 0.83 eV, against a bar of 0.13 and 0.27 for predicting no change"}}, "warnings": "An alloy is one small ordered cell, the interfaces are undoped, and the atoms don't vibrate. Whether a layer could be grown, or would relax its strain, separate or take another structure, is untested. Each bulk layer keeps a centre of inversion, so a ferroelectric is calculated unpolarised. The superlattice's free planes can polarise. In five junctions with a titanate, barring their moves in the plane changed the r²SCAN line-up by up to 0.05 eV. Relaxed in the DFT code's r²SCAN, eleven alloys' lattice constants lay from 0.1% below to 0.8% above the interpolated ones, so an alloy's strains can be out by that much. Two B cations in equal amounts are in rock-salt order, whose gap may be far from a random alloy's. The layers share an AO plane at one interface and a BO₂ plane at the other, and the barriers are the mean of the two. Those planes leave no charge even where the cations' valences differ, so any electron gas is left out.", "definitions": "The barrier for electrons is the second layer's conduction edge less the first's, and that for holes is the first's valence edge less the second's. Of the four methods, the last is the result, and the only one that the check against measurements speaks of. The substrate only sets the lattice in the plane. Strain is positive under tension, against a lattice that in an alloy is interpolated linearly between calculated ones.", "barriers_from_the_first_layer_into_the_second_eV": {"r²SCAN": {"electrons": 3.563, "holes": -0.426}, "HSE06": {"electrons": 4.037, "holes": -0.565}, "dielectric-dependent hybrid": {"electrons": 3.966, "holes": -0.676}, "that hybrid with spin–orbit coupling": {"electrons": 3.965, "holes": -0.686}}, "calculated_alignment": "staggered (type II)", "layers": [{"material": "KTa₀.₂₅Sb₀.₇₅O₃", "is_an_ordered_model_of_an_alloy": true, "strains_along_the_cell_vectors_in_the_plane_percent": [0.43, 0.43], "principal_strains_in_the_plane_percent": [0.43, 0.43], "strain_along_the_growth_percent": -0.29, "mean_bonds_A": {"Ta–O": 1.99, "Sb–O": 1.989}, "mean_B_O_B_angles_degrees": {"in the plane": 180.0, "across the plane": 180.0}, "electronic_permittivity_r2scan": 4.22, "share_of_exact_exchange": 0.237, "orbitals_of_the_edges_r2scan": {"valence": {"O 2p": 1.0}, "conduction": {"O 2s": 0.2, "O 2p": 0.232, "Ta 6s": 0.034, "Ta 5d": 0.005, "Sb 5s": 0.511, "K 4s": 0.013}}, "gap_eV": {"r²SCAN": 1.403, "HSE06": 2.388, "dielectric-dependent hybrid": 2.996, "that hybrid with spin–orbit coupling": 3.005}, "structure_before_relaxing_A": {"symbols": ["O", "O", "O", "O", "O", "O", "O", "O", "O", "O", "O", "O", "Ta", "Sb", "Sb", "Sb", "K", "K", "K", "K"], "cell": [[5.64, 0.0, 0.0], [0.0, 5.64, 0.0], [0.0, 0.0, 7.921705]], "positions": [[1.269, 1.551, -0.198048], [4.089, 1.269, 0.198048], [1.551, 4.371, -0.198048], [4.371, 4.089, 0.198048], [0.281992, 0.0, 1.980426], [2.538008, 2.82, 1.980426], [1.269, 1.551, 4.158901], [4.089, 1.269, 3.762804], [1.551, 4.371, 4.158901], [4.371, 4.089, 3.762804], [-0.281992, 0.0, 5.941279], [3.101992, 2.82, 5.941279], [0.0, 0.0, 0.0], [2.82, 2.82, 0.0], [0.0, 0.0, 3.960853], [2.82, 2.82, 3.960853], [2.82, 0.0, 1.980426], [0.0, 2.82, 1.980426], [2.82, 0.0, 5.941279], [0.0, 2.82, 5.941279]]}, "structure_after_relaxing_A": {"symbols": ["O", "O", "O", "O", "O", "O", "O", "O", "O", "O", "O", "O", "Ta", "Sb", "Sb", "Sb", "K", "K", "K", "K"], "cell": [[5.64, 0.0, 0.0], [0.0, 5.64, 0.0], [-7e-06, 7e-06, 7.91885]], "positions": [[1.409901, 1.409896, 7.918793], [4.230113, 1.40991, 8.3e-05], [1.40988, 4.230097, 7.918767], [4.230092, 4.230111, 5.7e-05], [9.5e-05, -2e-05, 1.983428], [2.819847, 2.820036, 1.983636], [1.410556, 1.410765, 3.959502], [4.229235, 1.410567, 3.959311], [1.410758, 4.22944, 3.95954], [4.229437, 4.229242, 3.959349], [5.639898, 2.7e-05, 5.935422], [2.820146, 2.819971, 5.935215], [-0.0, -0.0, 0.0], [2.82, 2.82, 0.0], [-4e-06, 3e-06, 3.959425], [2.819996, 2.820003, 3.959425], [2.819989, 1e-05, 1.990131], [-1.3e-05, 2.820002, 1.990131], [2.820004, -3e-06, 5.928719], [5e-06, 2.820004, 5.928719]]}}, {"material": "LaAl₀.₂₅Sc₀.₇₅O₃", "is_an_ordered_model_of_an_alloy": true, "strains_along_the_cell_vectors_in_the_plane_percent": [0.0, 0.0], "principal_strains_in_the_plane_percent": [0.0, 0.0], "strain_along_the_growth_percent": 0.23, "mean_bonds_A": {"Al–O": 1.954, "Sc–O": 2.088}, "mean_B_O_B_angles_degrees": {"in the plane": 152.9, "across the plane": 152.3}, "electronic_permittivity_r2scan": 4.59, "share_of_exact_exchange": 0.218, "orbitals_of_the_edges_r2scan": {"valence": {"O 2p": 0.973, "La 5p": 0.009, "La 5d": 0.009}, "conduction": {"O 2p": 0.034, "Sc 3d": 0.549, "La 5d": 0.137, "La 4f": 0.278}}, "gap_eV": {"r²SCAN": 4.541, "HSE06": 5.86, "dielectric-dependent hybrid": 6.285, "that hybrid with spin–orbit coupling": 6.285}, "structure_before_relaxing_A": {"symbols": ["O", "O", "O", "O", "O", "O", "O", "O", "O", "O", "O", "O", "Al", "Sc", "Sc", "Sc", "La", "La", "La", "La"], "cell": [[5.64, 0.0, 0.0], [0.0, 5.64, 0.0], [0.0, 0.0, 7.977]], "positions": [[1.269, 1.551, -0.199404], [4.089, 1.269, 0.199404], [1.551, 4.371, -0.199404], [4.371, 4.089, 0.199404], [0.28203, 0.0, 1.99425], [2.53797, 2.82, 1.99425], [1.269, 1.551, 4.187904], [4.089, 1.269, 3.789096], [1.551, 4.371, 4.187904], [4.371, 4.089, 3.789096], [-0.28203, 0.0, 5.98275], [3.10203, 2.82, 5.98275], [0.0, 0.0, 0.0], [2.82, 2.82, 0.0], [0.0, 0.0, 3.9885], [2.82, 2.82, 3.9885], [2.82, 0.0, 1.99425], [0.0, 2.82, 1.99425], [2.82, 0.0, 5.98275], [0.0, 2.82, 5.98275]]}, "structure_after_relaxing_A": {"symbols": ["O", "O", "O", "O", "O", "O", "O", "O", "O", "O", "O", "O", "Al", "Sc", "Sc", "Sc", "La", "La", "La", "La"], "cell": [[5.64, 0.0, 0.0], [0.0, 5.64, 0.0], [0.018824, 0.005232, 7.995692]], "positions": [[1.213086, 1.517707, 7.656322], [4.145431, 1.196896, 0.34441], [1.513392, 4.448336, 7.651282], [4.445738, 4.127525, 0.33937], [0.472968, 0.108591, 1.899562], [2.336856, 2.951239, 1.987768], [1.129073, 1.701885, 4.362099], [3.953191, 1.118652, 3.612327], [1.705633, 4.526579, 4.383365], [4.529751, 3.943347, 3.633592], [5.185856, -0.103359, 6.096129], [3.321968, 2.693993, 6.007923], [0.0, 0.0, -0.0], [2.82, 2.82, -0.0], [0.009412, 0.002616, 3.997846], [2.829412, 2.822616, 3.997846], [2.864628, -0.172461, 1.95021], [-0.032105, 2.62513, 1.949117], [2.794196, 0.177693, 6.045481], [0.050929, 3.020101, 6.046574]]}}], "superlattice": {"thicknesses_A": {"KTa₀.₂₅Sb₀.₇₅O₃": 21.8, "LaAl₀.₂₅Sc₀.₇₅O₃": 26.0}, "atoms_held": [1, 3, 6, 8, 11, 14, 17, 20, 23, 26, 29, 31, 34, 36, 39, 42, 45, 48, 51, 53, 56, 59, 63, 66, 70, 73, 76, 79, 82, 85, 89, 92, 95, 98, 102, 105, 108, 111, 115, 118], "structure_before_relaxing_A": {"symbols": ["O", "O", "O", "O", "O", "O", "O", "O", "O", "O", "O", "O", "O", "O", "O", "O", "O", "O", "O", "O", "O", "O", "O", "O", "O", "O", "O", "O", "O", "O", "O", "O", "O", "Ta", "Ta", "Ta", "Sb", "Sb", "Sb", "Sb", "Sb", "Sb", "Sb", "Sb", "K", "K", "K", "K", "K", "K", "K", "K", "K", "K", "K", "O", "O", "O", "O", "O", "O", "O", "O", "O", "O", "O", "O", "O", "O", "O", "O", "O", "O", "O", "O", "O", "O", "O", "O", "O", "O", "O", "O", "O", "O", "O", "O", "O", "O", "O", "O", "O", "O", "O", "Al", "Al", "Al", "Sc", "Sc", "Sc", "Sc", "Sc", "Sc", "Sc", "Sc", "Sc", "Sc", "La", "La", "La", "La", "La", "La", "La", "La", "La", "La", "La", "La", "La"], "cell": [[5.64, 0.0, 0.0], [0.0, 5.64, 0.0], [0.061159, 0.017023, 47.762836]], "positions": [[1.471067, 1.426912, 47.762779], [1.409901, 1.409896, 7.918793], [1.409894, 1.409903, 15.837643], [4.230106, 1.409917, 7.918933], [4.230099, 1.409924, 15.837783], [1.471046, 4.247113, 47.762753], [1.40988, 4.230097, 7.918767], [1.409873, 4.230104, 15.837617], [4.230085, 4.230118, 7.918907], [4.230078, 4.230125, 15.837757], [5.640095, 5.63998, 1.983428], [5.640088, 5.639987, 9.902278], [5.640081, 5.639994, 17.821128], [2.819847, 2.820036, 1.983636], [2.81984, 2.820043, 9.902486], [2.819833, 2.82005, 17.821336], [1.410556, 1.410765, 3.959502], [1.410549, 1.410772, 11.878352], [1.410542, 1.410779, 19.797202], [4.229235, 1.410567, 3.959311], [4.229228, 1.410574, 11.878161], [4.229221, 1.410581, 19.797011], [1.410758, 4.22944, 3.95954], [1.410751, 4.229447, 11.87839], [1.410744, 4.229454, 19.79724], [4.229437, 4.229242, 3.959349], [4.22943, 4.229249, 11.878199], [4.229423, 4.229256, 19.797049], [5.639898, 5.640027, 5.935422], [5.639891, 5.640034, 13.854272], [2.820146, 2.819971, 5.935215], [2.820139, 2.819978, 13.854065], [2.820132, 2.819985, 21.772915], [0.0, 0.0, -0.0], [5.639993, 5.640007, 7.91885], [5.639986, 5.640014, 15.8377], [2.819993, 2.820007, 7.91885], [2.819986, 2.820014, 15.8377], [5.639996, 5.640003, 3.959425], [5.639989, 5.64001, 11.878275], [5.639982, 5.640017, 19.797125], [2.819996, 2.820003, 3.959425], [2.819989, 2.82001, 11.878275], [2.819982, 2.820017, 19.797125], [2.819989, 5.64001, 1.990131], [2.819982, 5.640017, 9.908981], [2.819975, 5.640024, 17.827831], [5.639987, 2.820002, 1.990131], [5.63998, 2.820009, 9.908981], [5.639973, 2.820016, 17.827831], [2.820004, 5.639997, 5.928719], [2.819997, 5.640004, 13.847569], [5.640005, 2.820004, 5.928719], [5.639998, 2.820011, 13.847569], [5.639991, 2.820018, 21.766419], [1.198949, 1.513802, 23.436391], [1.217773, 1.519034, 31.432083], [1.236597, 1.524266, 39.427775], [4.150118, 1.198223, 24.120171], [4.168942, 1.203455, 32.115863], [4.187766, 1.208687, 40.111555], [4.145431, 1.196896, 0.34441], [1.499255, 4.444431, 23.431351], [1.518079, 4.449663, 31.427043], [1.536903, 4.454895, 39.422735], [4.450425, 4.128852, 24.115131], [4.469249, 4.134084, 32.110823], [4.488073, 4.139316, 40.106515], [4.445738, 4.127525, 0.33937], [0.477655, 0.109918, 25.675323], [0.496479, 0.11515, 33.671015], [0.515303, 0.120382, 41.666707], [2.341543, 2.952566, 25.763529], [2.360367, 2.957798, 33.759221], [2.379191, 2.96303, 41.754913], [1.13376, 1.703212, 28.13786], [1.152584, 1.708444, 36.133552], [1.171408, 1.713676, 44.129244], [3.957878, 1.119979, 27.388088], [3.976702, 1.125211, 35.38378], [3.995526, 1.130443, 43.379472], [1.71032, 4.527906, 28.159126], [1.729144, 4.533138, 36.154818], [1.747968, 4.53837, 44.15051], [4.534438, 3.944674, 27.409353], [4.553262, 3.949906, 35.405045], [4.572086, 3.955138, 43.400737], [5.171719, 5.532736, 21.876198], [5.190543, 5.537968, 29.87189], [5.209367, 5.5432, 37.867582], [5.228191, 5.548432, 45.863274], [3.326655, 2.69532, 29.783684], [3.345479, 2.700552, 37.779376], [3.364303, 2.705784, 45.775068], [5.644687, 5.641327, 23.775761], [5.663511, 5.646559, 31.771453], [5.682335, 5.651791, 39.767145], [2.824687, 2.821327, 23.775761], [2.843511, 2.826559, 31.771453], [2.862335, 2.831791, 39.767145], [2.82, 2.82, 0.0], [5.654099, 5.643943, 27.773607], [5.672923, 5.649175, 35.769299], [5.691747, 5.654407, 43.764991], [2.834099, 2.823943, 27.773607], [2.852923, 2.829175, 35.769299], [2.871747, 2.834407, 43.764991], [2.869315, 5.468866, 25.725971], [2.888139, 5.474098, 33.721663], [2.906963, 5.47933, 41.717355], [5.612582, 2.626457, 25.724878], [5.631406, 2.631689, 33.72057], [5.65023, 2.636921, 41.716262], [2.780059, 0.173788, 21.82555], [2.798883, 0.17902, 29.821242], [2.817707, 0.184252, 37.816934], [2.836531, 0.189484, 45.812626], [0.055616, 3.021428, 29.822335], [0.07444, 3.02666, 37.818027], [0.093264, 3.031892, 45.813719]]}, "structure_after_relaxing_A": {"symbols": ["O", "O", "O", "O", "O", "O", "O", "O", "O", "O", "O", "O", "O", "O", "O", "O", "O", "O", "O", "O", "O", "O", "O", "O", "O", "O", "O", "O", "O", "O", "O", "O", "O", "Ta", "Ta", "Ta", "Sb", "Sb", "Sb", "Sb", "Sb", "Sb", "Sb", "Sb", "K", "K", "K", "K", "K", "K", "K", "K", "K", "K", "K", "O", "O", "O", "O", "O", "O", "O", "O", "O", "O", "O", "O", "O", "O", "O", "O", "O", "O", "O", "O", "O", "O", "O", "O", "O", "O", "O", "O", "O", "O", "O", "O", "O", "O", "O", "O", "O", "O", "O", "Al", "Al", "Al", "Sc", "Sc", "Sc", "Sc", "Sc", "Sc", "Sc", "Sc", "Sc", "Sc", "La", "La", "La", "La", "La", "La", "La", "La", "La", "La", "La", "La", "La"], "cell": [[5.64, 0.0, 0.0], [0.0, 5.64, 0.0], [0.061159, 0.017023, 47.762836]], "positions": [[1.487135, 1.332355, 47.392845], [1.409901, 1.409896, 7.918793], [1.403614, 1.410312, 15.819023], [4.230106, 1.409917, 7.918933], [4.224808, 1.410302, 15.867832], [1.35514, 4.245395, 47.375923], [1.40988, 4.230097, 7.918767], [1.403753, 4.227784, 15.819762], [4.230085, 4.230118, 7.918907], [4.224771, 4.227845, 15.868564], [5.743078, 5.623855, 1.984048], [5.640088, 5.639987, 9.902278], [5.71161, 5.638567, 17.832463], [2.731829, 2.823918, 2.059266], [2.81984, 2.820043, 9.902486], [2.705288, 2.815589, 17.819149], [1.400108, 1.403782, 4.021897], [1.410549, 1.410772, 11.878352], [1.470194, 1.342106, 19.972358], [4.240437, 1.40274, 3.940898], [4.229228, 1.410574, 11.878161], [4.213605, 1.392798, 19.7036], [1.404139, 4.243042, 4.032293], [1.410751, 4.229447, 11.87839], [1.449963, 4.269341, 19.964878], [4.240088, 4.241172, 3.948047], [4.22943, 4.229249, 11.878199], [4.191478, 4.261707, 19.705264], [5.62052, 5.642487, 5.962962], [5.639891, 5.640034, 13.854272], [2.848036, 2.818011, 5.941201], [2.820139, 2.819978, 13.854065], [2.992526, 2.816163, 21.689545], [-0.043827, 0.021218, 0.035963], [5.639993, 5.640007, 7.91885], [5.646904, 5.639191, 15.841548], [2.819993, 2.820007, 7.91885], [2.813523, 2.819072, 15.829357], [5.648117, 5.641064, 3.99176], [5.639989, 5.64001, 11.878275], [5.618209, 5.636127, 19.823465], [2.811113, 2.822784, 3.976069], [2.819989, 2.82001, 11.878275], [2.836496, 2.817464, 19.777997], [2.830574, 5.658348, 2.026525], [2.819982, 5.640017, 9.908981], [2.810348, 5.64001, 17.813719], [5.620428, 2.836167, 2.029992], [5.63998, 2.820009, 9.908981], [5.63071, 2.819962, 17.830336], [2.825047, 5.641473, 5.939713], [2.819997, 5.640004, 13.847569], [5.636844, 2.819461, 5.939785], [5.639998, 2.820011, 13.847569], [5.665924, 2.816718, 21.894343], [1.456239, 1.287986, 23.594933], [1.217773, 1.519034, 31.432083], [1.238348, 1.516925, 39.427622], [4.291463, 1.267235, 23.99908], [4.168942, 1.203455, 32.115863], [4.189068, 1.209274, 40.097494], [4.389152, 1.50612, 0.002022], [1.494876, 4.376266, 23.579563], [1.518079, 4.449663, 31.427043], [1.531357, 4.446563, 39.414607], [4.364693, 4.267222, 24.032756], [4.469249, 4.134084, 32.110823], [4.479558, 4.138823, 40.091614], [4.148623, 4.390445, -0.045088], [0.427707, 0.083797, 25.716159], [0.496479, 0.11515, 33.671015], [0.491769, 0.093874, 41.6261], [2.4098, 2.923813, 25.753413], [2.360367, 2.957798, 33.759221], [2.393902, 2.956551, 41.727735], [1.133047, 1.719626, 28.114917], [1.152584, 1.708444, 36.133552], [1.104237, 1.753493, 44.001461], [3.929101, 1.086779, 27.421562], [3.976702, 1.125211, 35.38378], [3.962042, 1.079258, 43.396294], [1.736315, 4.542927, 28.131445], [1.729144, 4.533138, 36.154818], [1.814199, 4.589373, 44.036228], [4.590468, 3.901044, 27.40927], [4.553262, 3.949906, 35.405045], [4.613072, 3.893493, 43.445764], [5.384318, 5.630238, 21.752715], [5.197067, 5.537316, 29.873251], [5.209367, 5.5432, 37.867582], [5.342879, 5.643055, 45.740184], [3.3274, 2.704882, 29.783832], [3.345479, 2.700552, 37.779376], [3.250082, 2.709339, 45.731584], [5.726412, 5.617127, 23.842704], [5.663511, 5.646559, 31.771453], [5.67417, 5.646693, 39.743228], [2.835658, 2.797731, 23.764268], [2.843511, 2.826559, 31.771453], [2.86465, 2.827887, 39.749195], [2.808623, 2.841608, 0.051402], [5.65108, 5.65531, 27.775065], [5.672923, 5.649175, 35.769299], [5.715311, 5.62499, 43.676196], [2.856362, 2.830743, 27.76795], [2.852923, 2.829175, 35.769299], [2.850329, 2.813095, 43.733199], [2.851394, 5.522221, 25.699929], [2.888139, 5.474098, 33.721663], [2.894486, 5.471837, 41.687531], [5.655335, 2.698337, 25.665387], [5.631406, 2.631689, 33.72057], [5.658443, 2.63088, 41.689739], [2.819262, 0.001026, 22.010151], [2.801904, 0.184531, 29.808739], [2.817707, 0.184252, 37.816934], [2.892252, 0.104746, 45.756781], [0.062856, 3.024731, 29.805552], [0.07444, 3.02666, 37.818027], [0.002184, 2.885724, 45.752918]]}}, "run_times": ["r²SCAN relaxation of a strained layer in the DFT code, 4 runs (20 atoms): 48 to 97 s each on 16 vCPUs (AMD EPYC, Intel Xeon).", "r²SCAN bands and permittivity of a strained layer in the DFT code, 2 runs (20 atoms): 148 to 208 s each on 16 vCPUs (Intel Xeon).", "r²SCAN, HSE06, dielectric-dependent hybrid and spin–orbit levels of a strained layer in the DFT code, 2 runs (20 atoms): 222 to 296 s each on 16 vCPUs (AMD EPYC, Intel Xeon).", "r²SCAN relaxation of the superlattice (120 atoms): 285 s on 16 vCPUs (AMD EPYC)."]}